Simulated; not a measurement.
{"material": "amorphous Ti₀.₉Ta₀.₁O₂.₀₅ on GaN", "family": "amorphous insulators on GaN and silicon carbide", "design": {"channel": "GaN", "host": "Ti", "guest": "Ta", "share": 0.1, "nitrogen": 0}, "what": "one cell of amorphous Ti₀.₉Ta₀.₁O₂.₀₅", "formula": "Ta4Ti31O72", "method": "Quenched from the melt with the learned potential PET-MAD, which also gave the vibrations, and relaxed with its cell in r²SCAN (our DFT code). The gap with vibrations is from one snapshot, so its difference from the gap at rest is noisy. A gap is at Γ. It passes over one filled level for every 20 anions, and up to as many empty ones that are spread over fewer than ten atoms. The number of empty levels that are passed over is 1 in r²SCAN, 1 in HSE06, and in dielectric-dependent PBE0 1 at rest and 2 in the snapshot. So those four gaps may not all end on the same level. With 1 empty level passed over in each, and the same filled ones, the gaps would be 3.29, 4.48, 4.76 and 4.40 eV. Our DFT code is version 0.2.0, and VASP is version 6.6.1, in our patched build r10. PET-MAD gives forces in two ways, as the gradient of its energy and by a quicker direct prediction, which needn't agree with it. This cell was quenched with the gradient, and the glasses in the method's own check against measurements with the direct forces. The optical permittivity is from r²SCAN in VASP.", "check_against_measurements": {"summary": "Barriers for holes were compared with 18 photoemission values from three groups, mostly of simple oxides on GaN. A change of insulator within one group's values was 0.63 eV off, against 1.03 eV for predicting no change, but among the metal oxides alone it was hardly better than predicting no change. Barriers for electrons failed the same check (1.6 eV off, no better than no change), and oxynitrides, the interface's own dipole and the other properties are unchecked.", "properties": {"barrier for holes": {"bar": "missed, with an error in a change of 0.63 eV, where 0.5 was allowed and predicting no change gives 1.03", "least_change_taken_as_resolved": "0.65 eV"}}, "failed": {"barrier for electrons": "an error in a change of 1.63 eV, against a bar of 0.50 and 1.60 for predicting no change"}}, "known_limit": "Against 12 measured cases on GaN and SiC, ten of this method's conduction edges were within about 0.8 eV, as often high as low. MgO's was about 3 eV too low, and that of an oxide of Al and Ti 1.5 eV too high. So a change in the barrier for electrons between insulators was no better than predicting none.", "caveats": ["By our own rule, a cell is partly crystallised if its cations' strongest Bragg peak is over half a perfect crystal's. Glassy ones have 0.15 to 0.4 of it, and some lie between.", "The hybrid's gaps of these glasses can miss those of real films by about 2 eV either way. Silica's is 9.9 eV against a measured 8.9 (Afanas'ev and Stesmans, 2000), and MgO's barriers on GaN are 2.3 eV for holes and 0.1 for electrons, against a measured 1.2 and 2.8 (Supardan and colleagues, 2019)."], "quench_ps": 14.4, "partly_crystallised": false, "density_g_cm3": 4.047, "optical_permittivity_zz": 5.0, "gap_ev": {"r2scan": 3.285, "hse06": 4.475, "dielectric_dependent_pbe0": 4.762, "dielectric_dependent_pbe0_with_vibrations": 4.491}, "cations": {"Ta": {"anions_around": 6.0, "median_bond_angstrom": 1.973}, "Ti": {"anions_around": 5.355, "median_bond_angstrom": 1.917}}, "largest_force_left_ev_angstrom": 0.047, "structure_from_learned_potential": {"lattice_angstrom": [[11.165, 0.0, 0.0], [0.0, 11.165, 0.0], [0.0, 0.0, 11.165]], "sites_fractional": [["O", 0.6964, 0.7256, 0.0189], ["O", 0.2113, 0.4463, 0.904], ["O", 0.3425, 0.0158, 0.0493], ["O", 0.7851, 0.0369, 0.0776], ["O", 0.214, 0.4506, 0.3926], ["O", 0.5188, 0.102, 0.2313], ["O", 0.0664, 0.7796, 0.1404], ["Ti", 0.7287, 0.1207, 0.9345], ["Ti", 0.7755, 0.5812, 0.5334], ["O", 0.8961, 0.5316, 0.0625], ["Ti", 0.7873, 0.4054, 0.0433], ["O", 0.4524, 0.532, 0.3428], ["O", 0.7141, 0.4686, 0.664], ["Ti", 0.0789, 0.4839, 0.9914], ["Ti", 0.0959, 0.0283, 0.3447], ["O", 0.4505, 0.3847, 0.0982], ["Ti", 0.7214, 0.8775, 0.42], ["O", 0.2065, 0.9556, 0.2536], ["O", 0.4961, 0.9493, 0.6615], ["O", 0.4068, 0.6681, 0.7043], ["Ti", 0.5689, 0.623, 0.9912], ["Ti", 0.8355, 0.1132, 0.2272], ["Ti", 0.4914, 0.1532, 0.3931], ["O", 0.3704, 0.0531, 0.4487], ["O", 0.6291, 0.6456, 0.5736], ["O", 0.7879, 0.95, 0.2888], ["Ti", 0.033, 0.1952, 0.9316], ["O", 0.2111, 0.7519, 0.7638], ["O", 0.4447, 0.4701, 0.5753], ["O", 0.0167, 0.3339, 0.0154], ["Ta", 0.8628, 0.3932, 0.7123], ["O", 0.821, 0.2767, 0.16], ["O", 0.6237, 0.7395, 0.3541], ["O", 0.5257, 0.622, 0.1568], ["Ti", 0.1659, 0.928, 0.7244], ["O", 0.4143, 0.8466, 0.2019], ["Ti", 0.0542, 0.8053, 0.9672], ["O", 0.8782, 0.6798, 0.7783], ["O", 0.0442, 0.7589, 0.6251], ["Ta", 0.4718, 0.7006, 0.3093], ["O", 0.0242, 0.3171, 0.6501], ["O", 0.4018, 0.7529, 0.4645], ["O", 0.9916, 0.0848, 0.2354], ["Ti", 0.5084, 0.3392, 0.9467], ["Ti", 0.1224, 0.1981, 0.5959], ["Ti", 0.2755, 0.1126, 0.928], ["Ta", 0.4951, 0.987, 0.1163], ["O", 0.4694, 0.8401, 0.8912], ["O", 0.5749, 0.03, 0.9673], ["O", 0.7646, 0.9814, 0.5434], ["Ti", 0.2477, 0.8287, 0.161], ["O", 0.661, 0.1006, 0.7727], ["Ti", 0.4294, 0.9191, 0.5159], ["Ti", 0.2668, 0.7093, 0.5992], ["O", 0.6562, 0.2568, 0.9824], ["O", 0.6374, 0.4783, 0.9907], ["O", 0.6255, 0.6462, 0.8232], ["O", 0.5057, 0.4253, 0.8071], ["O", 0.816, 0.384, 0.8717], ["O", 0.1813, 0.5462, 0.6683], ["O", 0.9236, 0.5373, 0.614], ["O", 0.6195, 0.8767, 0.1463], ["Ti", 0.7751, 0.8587, 0.122], ["Ti", 0.1636, 0.4031, 0.7502], ["O", 0.2794, 0.6856, 0.2462], ["O", 0.8367, 0.737, 0.478], ["O", 0.0584, 0.9125, 0.8485], ["O", 0.8327, 0.7343, 0.2134], ["O", 0.8103, 0.2467, 0.6417], ["O", 0.3974, 0.2229, 0.9196], ["Ti", 0.7447, 0.3428, 0.3154], ["Ti", 0.7116, 0.1209, 0.6112], ["O", 0.2533, 0.3086, 0.6187], ["O", 0.4059, 0.6146, 0.9479], ["O", 0.2838, 0.007, 0.804], ["O", 0.5866, 0.1734, 0.5245], ["O", 0.2377, 0.8052, 0.9956], ["O", 0.3821, 0.2735, 0.399], ["O", 0.12, 0.1623, 0.4391], ["Ti", 0.7626, 0.7449, 0.8655], ["O", 0.0259, 0.8982, 0.4163], ["O", 0.8831, 0.1429, 0.887], ["Ti", 0.3318, 0.39, 0.4909], ["O", 0.2659, 0.8745, 0.5887], ["Ti", 0.0303, 0.6333, 0.7381], ["O", 0.7898, 0.1888, 0.3646], ["O", 0.5855, 0.3182, 0.3172], ["O", 0.7042, 0.4586, 0.1936], ["O", 0.1539, 0.2257, 0.8228], ["O", 0.5674, 0.9429, 0.4255], ["Ti", 0.5636, 0.9515, 0.8073], ["Ti", 0.0065, 0.7487, 0.4664], ["Ti", 0.9595, 0.6495, 0.1735], ["Ti", 0.5339, 0.4525, 0.2163], ["O", 0.1732, 0.6765, 0.4588], ["Ta", 0.5425, 0.5521, 0.6902], ["O", 0.7064, 0.8785, 0.7981], ["O", 0.013, 0.4652, 0.8082], ["O", 0.1129, 0.5375, 0.1478], ["O", 0.1309, 0.1022, 0.0143], ["O", 0.8849, 0.8224, 0.9869], ["O", 0.0896, 0.0497, 0.6487], ["Ti", 0.1694, 0.5785, 0.3124], ["O", 0.7785, 0.4653, 0.4222], ["Ti", 0.3473, 0.7383, 0.8702], ["O", 0.0618, 0.6511, 0.9149], ["O", 0.004, 0.6228, 0.3321]]}, "structure_after_r2scan": {"lattice_angstrom": [[11.314, -0.133, -0.031], [-0.133, 11.025, -0.047], [-0.031, -0.047, 11.052]], "sites_fractional": [["O", 0.7088, 0.7113, 0.0236], ["O", 0.2097, 0.4537, 0.9015], ["O", 0.3432, 0.027, 0.0488], ["O", 0.7826, 0.0366, 0.0761], ["O", 0.211, 0.4456, 0.389], ["O", 0.5208, 0.0941, 0.2347], ["O", 0.0716, 0.7811, 0.1522], ["Ti", 0.7333, 0.1164, 0.9295], ["Ti", 0.7762, 0.5851, 0.5346], ["O", 0.8981, 0.5275, 0.0643], ["Ti", 0.7801, 0.4056, 0.0423], ["O", 0.4479, 0.5225, 0.338], ["O", 0.7179, 0.4783, 0.6685], ["Ti", 0.0776, 0.4824, 0.9935], ["Ti", 0.0937, 0.0305, 0.3365], ["O", 0.4559, 0.37, 0.091], ["Ti", 0.7188, 0.8755, 0.4216], ["O", 0.2118, 0.9627, 0.2553], ["O", 0.5022, 0.9319, 0.6698], ["O", 0.4098, 0.6726, 0.7112], ["Ti", 0.5687, 0.6239, 0.9893], ["Ti", 0.8351, 0.1155, 0.226], ["Ti", 0.4902, 0.1457, 0.397], ["O", 0.3715, 0.0484, 0.4603], ["O", 0.6303, 0.6504, 0.5702], ["O", 0.7806, 0.9522, 0.2884], ["Ti", 0.0363, 0.1882, 0.9265], ["O", 0.2073, 0.7417, 0.7649], ["O", 0.4373, 0.4813, 0.5731], ["O", 0.0288, 0.3263, 0.0158], ["Ta", 0.8658, 0.4012, 0.7117], ["O", 0.8191, 0.2779, 0.1577], ["O", 0.6183, 0.7411, 0.3492], ["O", 0.5243, 0.6172, 0.1544], ["Ti", 0.1572, 0.9183, 0.7145], ["O", 0.4133, 0.8436, 0.2026], ["Ti", 0.0564, 0.813, 0.9756], ["O", 0.8825, 0.6857, 0.7842], ["O", 0.0415, 0.7736, 0.628], ["Ta", 0.4677, 0.6957, 0.3056], ["O", 0.0245, 0.3182, 0.6515], ["O", 0.4017, 0.7426, 0.4664], ["O", 0.9889, 0.0828, 0.2267], ["Ti", 0.5142, 0.3314, 0.9364], ["Ti", 0.1204, 0.2012, 0.5895], ["Ti", 0.275, 0.1098, 0.9189], ["Ta", 0.4907, 0.9844, 0.1125], ["O", 0.4688, 0.8433, 0.909], ["O", 0.5687, 0.0436, 0.9668], ["O", 0.7631, 0.9823, 0.5451], ["Ti", 0.2445, 0.8262, 0.1679], ["O", 0.6566, 0.1028, 0.7689], ["Ti", 0.4315, 0.9115, 0.5219], ["Ti", 0.2729, 0.6977, 0.5992], ["O", 0.6638, 0.258, 0.9758], ["O", 0.635, 0.4794, 0.9853], ["O", 0.6248, 0.6618, 0.8213], ["O", 0.5123, 0.4274, 0.8001], ["O", 0.8214, 0.3893, 0.8723], ["O", 0.1808, 0.548, 0.6617], ["O", 0.9263, 0.5466, 0.6114], ["O", 0.6163, 0.8732, 0.1283], ["Ti", 0.7716, 0.8578, 0.1257], ["Ti", 0.163, 0.4061, 0.7479], ["O", 0.2786, 0.6808, 0.2506], ["O", 0.8351, 0.7424, 0.4781], ["O", 0.0532, 0.9024, 0.842], ["O", 0.8334, 0.7361, 0.222], ["O", 0.81, 0.2533, 0.6391], ["O", 0.4008, 0.2198, 0.8987], ["Ti", 0.7435, 0.3431, 0.314], ["Ti", 0.7107, 0.1245, 0.6107], ["O", 0.2508, 0.3108, 0.6137], ["O", 0.4043, 0.6162, 0.9492], ["O", 0.2777, 0.9949, 0.8032], ["O", 0.5864, 0.1769, 0.5265], ["O", 0.2373, 0.8086, 0.0007], ["O", 0.3835, 0.2685, 0.3976], ["O", 0.1157, 0.1677, 0.4308], ["Ti", 0.7676, 0.7488, 0.8721], ["O", 0.0259, 0.898, 0.4103], ["O", 0.8838, 0.1424, 0.8799], ["Ti", 0.3324, 0.3901, 0.4827], ["O", 0.2698, 0.865, 0.5923], ["Ti", 0.0357, 0.6449, 0.7458], ["O", 0.7925, 0.1907, 0.366], ["O", 0.5867, 0.3148, 0.3158], ["O", 0.7011, 0.46, 0.1921], ["O", 0.1581, 0.2256, 0.8215], ["O", 0.5653, 0.9424, 0.4312], ["Ti", 0.5656, 0.9495, 0.8178], ["Ti", 0.0046, 0.7496, 0.4681], ["Ti", 0.9547, 0.6516, 0.1756], ["Ti", 0.5327, 0.4444, 0.2131], ["O", 0.1674, 0.6782, 0.4599], ["Ta", 0.543, 0.5588, 0.6877], ["O", 0.7176, 0.8999, 0.8403], ["O", 0.0153, 0.4731, 0.8069], ["O", 0.1103, 0.5375, 0.1496], ["O", 0.1283, 0.0867, 0.0033], ["O", 0.8915, 0.8224, 0.0021], ["O", 0.0947, 0.0484, 0.6417], ["Ti", 0.1628, 0.5768, 0.3148], ["O", 0.7776, 0.4668, 0.4228], ["Ti", 0.3452, 0.7397, 0.8745], ["O", 0.0616, 0.657, 0.9241], ["O", 0.9984, 0.6187, 0.3346]]}, "run_times": ["r²SCAN and HSE06 on the channel's crystal in our DFT code (4 atoms): 11 s on 16 vCPUs (Intel Xeon).", "melt and quench of the insulator on the channel with PET-MAD, 10 runs (287 atoms): 1,378 to 2,282 s each on 16 vCPUs (AMD EPYC).", "r²SCAN relaxation of the stack in our DFT code, 10 runs (377 atoms): 368 to 902 s each on 16 vCPUs (AMD EPYC, Intel Xeon).", "melt, quench and vibrations of the glass with PET-MAD, on its energy's gradient, 6 runs (107 atoms): 3,656 to 4,447 s each on 4 vCPUs (AMD EPYC).", "r²SCAN relaxation of the glass in our DFT code, 6 runs (107 atoms): 217 to 1,549 s each on 16 vCPUs (AMD EPYC, Intel Xeon).", "levels of the glass in our DFT code, once with HSE06 and twice with dielectric-dependent PBE0, 6 runs (107 atoms): 373 to 1,463 s each on 16 vCPUs (AMD EPYC, Intel Xeon)."]}